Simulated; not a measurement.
{"film": "amorphous In–Ga–Zn oxide (In:Ga:Zn = 2:3:1)", "defect": "none", "method": "Plane-wave PAW DFT in VASP 6.6.1, with the potentials In_d, Ga_d_GW, Zn, O and H, at 450 eV, in a periodic amorphous cell of about 72 metal atoms, made self-consistent at the one k-point (¼, ¼, ¼). Each run begins with a rough one in PBEsol, which in a charged cell gives a BRMIX warning, as it starts from neutral atoms. Every run is a single point at a structure that r²SCAN relaxed in our DFT code, in a cell that a learned potential had quenched. r²SCAN and LAK are meta-GGAs, and HSE06 is a screened hybrid. A quadrupole coupling, as NMR sees it, is C_Q = eQV_zz/h, where V_zz is the largest principal value in size of the electric field gradient at the nucleus, with the atoms at rest and no spin. η is that tensor's asymmetry, from 0 to 1, and near 1 the sign of C_Q means little. Q is 2.85783 for ²H, −25.58 for ¹⁷O, 772 for ¹¹⁵In, 107 for ⁷¹Ga and 122 for ⁶⁷Zn, in mb (Pyykkö, Mol. Phys. 116, 1328, 2018), the last good to 8%. The cores are frozen, so their polarisation is left out. Semicore r²SCAN frees the s and p shells under the metals' d shells, with their _sv_GW potentials at 520 eV. In, Ga and Zn count as bonded to O within 2.65, 2.35 and 2.5 Å, and to H within 2.45, 2.2 and 2.25, and H to O within 1.3.", "film's_making": "The film is modelled by 8 cubic, periodic and stoichiometric cells of 174 atoms, with no surface and no hydrogen of their own. A learned potential cooled each from a melt, at 10 K/ps from 1,900 to 700 K, at no pressure. r²SCAN relaxed the cells to zero pressure, though a cube keeps a shear stress of about 1 GPa, and aged them: it put a vacancy (neutral, and +2) or a proton at each O, or a hydride beside each metal atom, relaxed, undid that and relaxed again, and kept any form that was over 0.04 eV lower with no O–O or metal–metal bond. A wider search can still find lower ones. A sputtered or ALD film isn't made so, and its structure may differ.", "known_errors": "Against PySCF's r²SCAN with all electrons in 11 small molecules, the gradients at In, Ga and Zn were on average 10 to 12% too small with the usual potentials, and 2 to 4% with semicore ones, which free the next s and p shells. With either they were about 4% too small at O, and 3% too large at H. In four cells of amorphous InGaZnO₄, semicore potentials raised In's by 10%, Ga's by 9% and Zn's by 4%. No value here is corrected for that. In five defects' cells with the usual potentials, a cutoff of 600 eV or four k-points moved an element's in r²SCAN by under 1% on average. No larger cell was tried, and no second code has repeated a film.", "lab_check": "Against seven measured couplings of Zn, Ga and O in crystalline oxides and hydroxides, r²SCAN's median miss was 20%, which misses our bar of 15%, LAK's 20% and HSE06's 18%. r²SCAN's were 20 to 26% too small at three Ga, 43% at the one Zn, and up to 17% too large at three O. With semicore potentials, which we tried afterwards, its median miss was 18%. We found none at In or H, or in a film.", "series": "Quadrupole couplings: perfect cells of amorphous In–Ga–Zn oxide (In:Ga:Zn = 2:3:1)", "cell": {"name": "cell 1", "atoms": "In24 Ga36 Zn12 O102", "side_Å": 13.03, "film's_density_g/cm³": 5.81}, "¹¹⁵In": {"columns": "the atom (and its neighbours), its shortest and longest bonds in Å, C_Q in MHz in r²SCAN, LAK, HSE06 and semicore r²SCAN, and η in r²SCAN", "rows": ["0 (5 O) 2.09 2.21 323 320 339 352 0.30", "1 (6 O) 2.07 2.29 96 94 102 115 0.65", "2 (5 O) 2.08 2.20 155 154 162 185 0.71", "3 (6 O) 2.12 2.43 106 105 110 121 0.44", "4 (6 O) 2.07 2.53 -184 -183 -193 -197 0.55", "5 (5 O) 2.08 2.22 188 184 197 216 0.15", "6 (5 O) 2.09 2.23 -188 -185 -199 -204 0.12", "7 (5 O) 2.01 2.32 -226 -226 -237 -233 0.62", "8 (6 O) 2.04 2.33 -163 -162 -171 -180 0.96", "9 (4 O) 2.05 2.14 -193 -189 -205 -224 0.97", "10 (5 O) 2.07 2.29 -127 -125 -134 -130 0.54", "11 (5 O) 2.07 2.21 -144 -141 -150 -160 0.87", "12 (5 O) 2.04 2.20 260 257 274 295 0.72", "13 (6 O) 2.08 2.29 -237 -237 -248 -250 0.76", "14 (6 O) 2.10 2.49 -183 -181 -191 -203 0.50", "15 (6 O) 2.09 2.31 217 214 228 241 0.11", "16 (5 O) 2.13 2.18 -152 -149 -160 -158 0.64", "17 (5 O) 2.09 2.36 155 153 162 177 0.61", "18 (6 O) 2.12 2.25 132 129 141 141 0.55", "19 (6 O) 2.09 2.37 204 200 215 218 0.12", "20 (6 O) 2.08 2.40 330 329 347 357 0.53", "21 (6 O) 2.05 2.50 336 334 351 358 0.48", "22 (5 O) 2.05 2.36 -258 -254 -272 -280 0.72", "23 (6 O) 2.08 2.30 -273 -273 -290 -292 0.40"], "mean_size_of_C_Q_MHz": {"all": {"r²SCAN": 201, "LAK": 199, "HSE06": 212, "semicore r²SCAN": 220}, "the 11 with 5 O": {"r²SCAN": 198, "LAK": 195, "HSE06": 208, "semicore r²SCAN": 217}, "the 12 with 6 O": {"r²SCAN": 205, "LAK": 203, "HSE06": 216, "semicore r²SCAN": 223}}}, "⁷¹Ga": {"columns": "the atom (and its neighbours), its shortest and longest bonds in Å, C_Q in MHz in r²SCAN, LAK, HSE06 and semicore r²SCAN, and η in r²SCAN", "rows": ["24 (4 O) 1.83 1.86 10.5 10.5 10.9 11.2 0.36", "25 (4 O) 1.81 1.91 9.8 9.8 -10.1 -10.5 0.99", "26 (5 O) 1.86 2.12 9.6 9.9 10.1 9.9 0.41", "27 (5 O) 1.88 2.03 11.0 11.0 11.3 11.9 0.93", "28 (4 O) 1.82 1.90 11.5 11.5 11.8 13.0 0.54", "29 (4 O) 1.82 1.88 14.7 14.7 15.4 16.3 0.99", "30 (4 O) 1.80 1.90 -19.4 -19.5 -20.4 -21.2 0.55", "31 (4 O) 1.82 1.90 13.5 13.5 14.2 14.3 0.15", "32 (5 O) 1.88 2.11 -9.3 -9.3 -9.5 -9.7 0.83", "33 (4 O) 1.83 1.86 -17.1 -17.1 -17.9 -17.8 0.81", "34 (4 O) 1.80 1.89 16.2 16.3 16.9 17.5 0.93", "35 (4 O) 1.89 1.89 -20.7 -20.9 -21.5 -22.7 0.23", "36 (5 O) 1.87 2.03 27.5 27.6 28.4 29.9 0.32", "37 (4 O) 1.83 1.90 7.6 7.6 7.8 7.9 0.25", "38 (4 O) 1.83 1.92 -24.1 -24.1 -25.0 -26.7 0.74", "39 (4 O) 1.80 1.90 -17.7 -17.7 -18.3 -19.7 0.39", "40 (4 O) 1.84 2.00 -18.1 -18.1 -18.6 -19.5 0.96", "41 (4 O) 1.79 1.98 -31.0 -31.2 -32.5 -34.2 0.43", "42 (4 O) 1.83 1.91 20.9 20.8 21.6 22.5 0.57", "43 (4 O) 1.81 1.87 18.4 18.5 19.0 20.2 0.52", "44 (4 O) 1.84 1.86 -7.5 -7.5 -7.9 -7.8 0.31", "45 (4 O) 1.83 1.85 13.1 13.1 13.6 14.2 0.33", "46 (5 O) 1.84 2.18 -17.0 -17.1 -17.7 -18.4 0.05", "47 (5 O) 1.90 1.97 -13.6 -13.8 -14.1 -14.9 0.76", "48 (4 O) 1.82 1.88 -10.9 -10.8 -11.3 -11.5 0.34", "49 (4 O) 1.80 1.89 14.6 14.6 15.1 15.8 0.61", "50 (4 O) 1.78 1.92 22.4 22.3 23.1 24.9 0.77", "51 (4 O) 1.77 1.88 -13.9 -13.8 -14.6 -15.5 0.50", "52 (4 O) 1.78 1.87 -18.6 -18.6 -19.6 -20.0 0.17", "53 (4 O) 1.84 1.92 -11.9 -11.9 -12.4 -13.6 0.67", "54 (4 O) 1.80 1.88 19.0 18.9 19.6 20.4 0.23", "55 (5 O) 1.86 2.13 -21.2 -21.3 -22.1 -23.2 0.79", "56 (5 O) 1.88 2.08 16.2 16.3 16.8 18.2 0.45", "57 (4 O) 1.80 1.95 20.0 20.3 21.1 21.8 0.72", "58 (5 O) 1.80 2.16 -12.2 -12.3 -12.6 -13.6 0.33", "59 (4 O) 1.83 1.93 19.2 19.3 19.9 20.9 0.17"], "mean_size_of_C_Q_MHz": {"all": {"r²SCAN": 16.1, "LAK": 16.1, "HSE06": 16.7, "semicore r²SCAN": 17.5}, "the 27 with 4 O": {"r²SCAN": 16.4, "LAK": 16.4, "HSE06": 17.0, "semicore r²SCAN": 17.8}, "the 9 with 5 O": {"r²SCAN": 15.3, "LAK": 15.4, "HSE06": 15.9, "semicore r²SCAN": 16.6}}}, "⁶⁷Zn": {"columns": "the atom (and its neighbours), its shortest and longest bonds in Å, C_Q in MHz in r²SCAN, LAK, HSE06 and semicore r²SCAN, and η in r²SCAN", "rows": ["60 (5 O) 1.92 2.35 24.9 25.3 24.9 25.3 0.88", "61 (5 O) 1.97 2.31 -17.5 -17.9 -18.2 -18.9 0.15", "62 (5 O) 1.94 2.15 -14.9 -15.1 -15.3 -15.3 0.84", "63 (4 O) 1.94 2.05 30.3 30.9 30.6 31.8 0.52", "64 (4 O) 1.92 2.06 -18.3 -18.5 -19.0 -18.9 0.35", "65 (5 O) 1.97 2.28 -16.8 -17.0 -17.1 -17.7 0.92", "66 (4 O) 1.85 2.10 -26.4 -26.7 -27.7 -26.6 0.71", "67 (6 O) 2.00 2.46 22.0 22.5 22.4 22.2 0.50", "68 (5 O) 1.95 2.28 17.8 18.2 17.8 19.5 0.91", "69 (4 O) 1.90 2.09 25.6 26.1 26.1 27.0 0.59", "70 (4 O) 1.91 2.07 -26.3 -26.5 -27.7 -27.8 0.21", "71 (5 O) 1.97 2.22 -17.4 -17.8 -17.8 -17.8 0.64"], "mean_size_of_C_Q_MHz": {"all": {"r²SCAN": 21.5, "LAK": 21.9, "HSE06": 22.1, "semicore r²SCAN": 22.4}, "the 5 with 4 O": {"r²SCAN": 25.4, "LAK": 25.8, "HSE06": 26.2, "semicore r²SCAN": 26.4}, "the 6 with 5 O": {"r²SCAN": 18.2, "LAK": 18.6, "HSE06": 18.5, "semicore r²SCAN": 19.1}}}, "¹⁷O": {"columns": "the atom (and its neighbours), its shortest and longest bonds in Å, C_Q in MHz in r²SCAN, LAK, HSE06 and semicore r²SCAN, and η in r²SCAN", "rows": ["72 (InGaZn) 1.80 2.32 -4.77 -4.49 -4.92 -4.77 0.88", "73 (Ga2Zn2) 1.87 2.28 3.67 3.55 3.78 3.70 0.72", "74 (InGa2) 1.85 2.12 4.63 4.30 4.84 4.65 0.53", "75 (In3Zn) 2.00 2.36 -1.97 -1.84 -2.11 -1.97 0.69", "76 (Ga3) 1.90 1.91 6.23 5.87 6.44 6.25 0.23", "77 (Ga3Zn) 1.85 2.22 3.34 3.19 3.44 3.34 0.72", "78 (Ga3) 1.85 1.90 5.32 4.96 5.53 5.33 0.32", "79 (InGa2) 1.83 2.09 4.51 4.21 4.71 4.52 0.69", "80 (Ga2Zn) 1.83 2.06 5.54 5.11 5.79 5.56 0.53", "81 (Ga2Zn2) 1.88 2.12 -3.05 -2.93 -3.17 -3.06 0.40", "82 (In2GaZn) 1.86 2.30 -1.27 -1.20 -1.35 -1.28 0.47", "83 (GaZn3) 1.88 2.11 -2.12 -1.99 -2.26 -2.14 0.82", "84 (InGaZn) 1.89 2.08 5.26 4.93 5.46 5.26 0.61", "85 (InGa2Zn) 1.85 2.15 2.74 2.63 2.86 2.75 0.61", "86 (InGa2) 1.82 2.18 4.65 4.34 4.85 4.66 0.56", "87 (In2Ga) 1.85 2.10 6.13 5.62 6.41 6.12 0.34", "88 (Ga3) 1.85 1.90 6.10 5.66 6.32 6.11 0.20", "89 (InGaZn) 1.80 2.10 5.14 4.75 5.36 5.13 0.68", "90 (In3) 2.08 2.18 -4.41 -4.10 -4.64 -4.39 0.76", "91 (InGa2) 1.86 2.21 5.04 4.69 5.31 5.06 0.37", "92 (InGaZn) 1.82 2.13 4.84 4.53 5.05 4.84 0.68", "93 (Ga3) 1.86 1.92 6.63 6.36 6.78 6.65 0.68", "94 (In2Ga) 1.86 2.29 4.92 4.61 5.14 4.93 0.64", "95 (InGa2) 1.84 2.14 5.94 5.49 6.20 5.94 0.30", "96 (InGa2) 1.83 2.15 5.38 4.99 5.61 5.39 0.52", "97 (In4) 2.07 2.33 -2.35 -2.14 -2.52 -2.35 0.41", "98 (GaZn2) 1.84 1.97 4.65 4.27 4.87 4.65 0.33", "99 (InGa2) 1.84 2.16 4.74 4.35 5.00 4.75 0.35", "100 (InGa2) 1.81 2.12 5.00 4.55 5.23 5.02 0.55", "101 (In2GaZn) 1.86 2.39 -2.79 -2.73 -2.81 -2.80 0.96", "102 (InGaZn) 1.84 2.04 5.23 4.95 5.39 5.23 0.45", "103 (InGa2) 1.87 2.17 4.21 3.92 4.43 4.21 0.50", "104 (InGa2) 1.81 2.13 5.24 4.83 5.47 5.26 0.83", "105 (In2Ga2) 1.85 2.31 -2.40 -2.27 -2.47 -2.41 0.30", "106 (In2Zn2) 1.96 2.20 -1.96 -1.86 -2.08 -1.95 0.46", "107 (In2Ga) 1.87 2.09 5.68 5.39 5.88 5.67 0.38", "108 (InGa2Zn) 1.86 2.25 -1.94 -1.88 -1.99 -1.96 0.50", "109 (In2Ga) 1.80 2.18 4.12 3.85 4.33 4.13 0.37", "110 (InGa2) 1.85 2.15 4.93 4.51 5.18 4.94 0.21", "111 (In3) 2.05 2.21 5.44 4.93 5.78 5.44 0.70", "112 (InGaZn) 1.80 2.15 3.81 3.48 4.03 3.81 0.19", "113 (In2Ga) 1.95 2.13 6.01 5.63 6.26 6.02 0.28", "114 (Ga2Zn) 1.83 2.00 4.23 4.03 4.35 4.23 0.89", "115 (Ga3) 1.84 1.89 5.43 5.04 5.64 5.44 0.15", "116 (In3) 2.08 2.14 3.23 2.96 3.42 3.22 0.56", "117 (In2Zn2) 1.97 2.09 2.70 2.44 2.90 2.70 0.72", "118 (In2Ga) 1.86 2.20 4.36 4.08 4.57 4.36 0.99", "119 (Ga2Zn) 1.78 2.00 -3.81 -3.58 -3.96 -3.82 0.75", "120 (Ga2Zn) 1.84 1.94 4.69 4.20 4.95 4.71 0.53", "121 (InGa2) 1.88 2.13 5.73 5.49 5.88 5.72 0.45", "122 (Ga2) 1.77 1.78 -5.10 -4.73 -5.32 -5.12 0.89", "123 (InGaZn) 1.82 2.08 4.93 4.53 5.18 4.92 0.28", "124 (In3Zn) 2.13 2.22 2.54 2.32 2.74 2.54 0.69", "125 (In3Ga) 1.85 2.31 2.68 2.54 2.81 2.68 0.77", "126 (Ga3) 1.86 1.91 5.08 4.77 5.30 5.10 0.66", "127 (InGa2) 1.82 2.20 4.68 4.24 4.94 4.72 0.73", "128 (InGa2) 1.81 2.19 5.62 5.25 5.83 5.63 0.72", "129 (Ga3) 1.80 1.90 5.14 4.76 5.38 5.17 0.56", "130 (In3) 2.09 2.16 3.75 3.53 3.93 3.75 0.38", "131 (InGa2Zn) 1.83 2.37 4.16 3.88 4.36 4.17 0.63", "132 (InGa2Zn) 1.90 2.50 3.30 3.23 3.39 3.32 0.84", "133 (In3Zn) 2.01 2.27 -1.77 -1.65 -1.89 -1.77 0.46", "134 (In2Ga2) 1.92 2.36 2.44 2.33 2.55 2.45 0.74", "135 (InGa3) 1.84 2.25 3.34 3.22 3.44 3.35 0.68", "136 (Ga2Zn) 1.85 1.97 5.46 5.14 5.64 5.46 0.28", "137 (In2Ga) 1.87 2.20 5.31 4.96 5.54 5.30 0.29", "138 (Ga3Zn) 1.91 2.11 2.38 2.37 2.38 2.38 0.80", "139 (InGaZn) 1.84 2.22 5.03 4.75 5.19 5.04 0.52", "140 (In2Ga2) 1.84 2.53 3.89 3.74 3.96 3.89 0.68", "141 (In2Ga2) 1.89 2.40 -3.69 -3.52 -3.82 -3.70 0.83", "142 (InGa2Zn) 1.86 2.49 3.12 2.92 3.30 3.13 0.87", "143 (In2Ga) 1.85 2.21 -4.28 -4.11 -4.39 -4.28 0.82", "144 (InGa2) 1.91 2.13 5.42 5.13 5.63 5.42 0.73", "145 (InGaZn2) 1.88 2.28 4.28 4.08 4.41 4.28 0.84", "146 (In2Ga) 1.89 2.13 5.11 4.68 5.38 5.12 0.59", "147 (In2Ga) 1.83 2.24 4.51 4.26 4.67 4.51 0.60", "148 (InGaZn) 1.80 2.13 -5.07 -4.68 -5.38 -5.09 0.42", "149 (InGaZn) 1.80 2.16 4.19 3.97 4.27 4.20 0.89", "150 (InGaZn) 1.79 2.12 -5.31 -5.06 -5.43 -5.32 0.71", "151 (In2GaZn) 1.87 2.31 3.25 3.04 3.45 3.24 0.24", "152 (InGaZn2) 1.88 2.13 2.82 2.72 2.91 2.80 0.83", "153 (In3Zn) 2.08 2.19 3.15 2.86 3.38 3.15 0.33", "154 (InGaZn) 1.82 2.10 3.83 3.61 3.98 3.81 0.81", "155 (InGaZn2) 1.88 2.15 3.12 2.96 3.25 3.11 0.80", "156 (In2GaZn) 1.85 2.20 -2.92 -2.71 -3.08 -2.92 0.18", "157 (In3Ga) 2.00 2.26 -3.81 -3.71 -3.87 -3.81 0.42", "158 (In3) 2.01 2.09 5.57 5.13 5.87 5.56 0.08", "159 (InGa3) 2.01 2.18 -2.59 -2.36 -2.80 -2.58 0.81", "160 (Ga3) 1.84 2.11 4.31 4.04 4.51 4.32 0.44", "161 (InGa2) 1.83 2.19 5.74 5.33 5.97 5.76 0.76", "162 (InGa2) 1.83 2.16 3.70 3.45 3.89 3.72 0.93", "163 (In2Zn) 1.85 2.14 3.13 2.82 3.37 3.13 0.33", "164 (Ga3) 1.85 1.95 5.80 5.40 6.00 5.81 0.23", "165 (In2Ga) 1.82 2.10 5.38 4.93 5.67 5.37 0.57", "166 (InGa2) 1.84 2.27 4.29 4.02 4.51 4.31 0.63", "167 (InGa2Zn) 1.92 2.43 3.57 3.37 3.72 3.58 0.14", "168 (In2Ga) 1.84 2.11 5.65 5.29 5.86 5.64 0.35", "169 (InGa2) 1.80 2.19 4.37 4.05 4.54 4.38 0.53", "170 (InGaZn) 1.83 2.13 4.04 3.65 4.29 4.05 0.05", "171 (In3Zn) 2.00 2.23 2.46 2.25 2.64 2.46 0.61", "172 (Ga3) 1.89 1.92 5.88 5.57 6.03 5.89 0.50", "173 (In2GaZn) 1.83 2.46 3.25 3.10 3.41 3.25 0.95"], "mean_size_of_C_Q_MHz": {"all": {"r²SCAN": 4.24, "LAK": 3.96, "HSE06": 4.42, "semicore r²SCAN": 4.25}, "the 66 with 3 metals": {"r²SCAN": 4.95, "LAK": 4.61, "HSE06": 5.16, "semicore r²SCAN": 4.95}, "the 35 with 4 metals": {"r²SCAN": 2.88, "LAK": 2.73, "HSE06": 3.01, "semicore r²SCAN": 2.88}}}, "run_times": ["r²SCAN ground state, with core levels and field gradients, in VASP (174 atoms): 530 s on 16 vCPUs (AMD EPYC).", "LAK ground state, with core levels and field gradients, in VASP (174 atoms): 603 s on 16 vCPUs (AMD EPYC).", "HSE06 ground state, with core levels and field gradients, in VASP (174 atoms): 4,618 s on 16 vCPUs (AMD EPYC).", "semicore r²SCAN ground state, with core levels and field gradients, in VASP (174 atoms): 2,626 s on 16 vCPUs (Intel Xeon)."]}